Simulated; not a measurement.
{"material": "amorphous SiO₂/largely crystalline HfO₂ with an oxide layer of 75% Ta and 25% P", "family": "dipole layers between amorphous silica and largely crystalline hafnia", "design": {"dopant": "Ta", "codopant": "P", "share": 25}, "added_cations_1e14_per_cm2": {"P": 1.81, "Ta": 5.44}, "method": "Learned potentials made this structure. NEP89 quenched the two films, and PET-MAD relaxed them, and then, with every mass set to 25 u, melted the middle of the stack at 5000 K, held it at 3200 K for 4.5 ps, cooled it to 1400 K in 9 ps and then to 100 K, and relaxed it. r²SCAN at 500 eV (PAW, Γ point, dipole correction) then relaxed it for up to 12 steps, towards 0.12 eV/Å. Atoms tagged 0 stayed where the potentials put them, and those tagged 2 moved as one body. The undoped stacks' and crystalline oxides' values were calculated beforehand in the DFT code, with the same PAW files. A threshold shift is the vacuum step of a blank, which is the same stack with a layer of HfO₂, less this stack's. In trials with P alone, no chain of bonds joined the silica to the hafnia in 3 of 16 cells. The shift of such a cell is that of two separate faces with the oxide between them, and not of a bonded gate stack.", "check_against_measurements": "This method missed its check: for six elements, differences between mean shifts were 0.32 V off, where 0.25 was allowed and predicting no change gives 0.44. That supports a large change's direction, and not its size. The other quantities are unchecked.", "limits": "There is no silicon channel, gate metal or fixed charge, and the layer was put at the interface by hand. The potentials have no explicit long-range electrostatics. PET-MAD's energies favour large dipoles more than r²SCAN's do, so it probably exaggerates differences between layers. The slab's free faces can set its gap. The melt's height is fixed by an assumed volume for each oxide, which the added thickness mostly repeats.", "note": "This is one small glass. Its step scatters from glass to glass by 0.6 to 1.2 V, depending on the layer, so only the mean of many is a prediction. A state's shares are as the DFT code divides it among the atoms, and another division would give other shares.", "zero_of_the_shifts": "The blank only adds HfO₂ to HfO₂, which should shift nothing, yet its vacuum step lies 0.26 ± 0.05 V from that of the stack with no layer, for an unknown cause. So the zero of these shifts is unsure by about that much, and those from the blank were mostly more negative than the measured ones. This layer's mean shift is negative from the blank and positive from the stack with no layer, so the calculation doesn't show which way it moves a threshold.", "threshold_shift_of_all_cells_V": {"mean": -0.209, "standard_error": 0.077, "cells": 125, "mean_from_the_stack_with_no_layer": 0.042}, "r2SCAN": {"vacuum_step_hafnia_less_silica_eV": -2.292, "slab_gap_eV": 3.413, "highest_filled_state_shares": {"O": 0.96, "Si": 0.02, "Hf": 0.01, "Ta": 0.01, "P": 0.0}, "lowest_empty_state_shares": {"O": 0.39, "Si": 0.0, "Hf": 0.13, "Ta": 0.48, "P": 0.0}, "threshold_shift_V": 0.596, "largest_force_left_eV_per_angstrom": 0.105, "dopants": {"P": {"effective_coordination_number": 3.95, "oxygen_bond_angstrom": 1.542, "share_of_its_oxygens_on_Si": 0.12, "share_of_its_oxygens_on_Hf": 0.75}, "Ta": {"effective_coordination_number": 5.12, "oxygen_bond_angstrom": 1.94, "share_of_its_oxygens_on_Si": 0.27, "share_of_its_oxygens_on_Hf": 0.5}}, "Si_O_Si_bridges": 43, "oxygens_on_one_Si": 10, "O_O_bonds": 0}, "structure_from_the_learned_potentials": {"cell_angstrom": [10.5, 10.5, 30.0], "elements": "O O O O O Si Si O O O O O O O Si O O Si O O O Si Si Si Si O O Si O O O Si O Si O O O O O O O Si O O O Si O Si O O Si Si O O Si O Si O O Si Si O O O Si O Si O O Si O Si O O O O Hf Hf O Hf Hf O O O O O O O O Hf O O Hf Hf O Hf O Hf Hf O O O Hf O Hf Hf O Hf O Hf O O O O Hf O Hf Hf O Hf O Hf O Hf O O O O O O O O O O O O O O O Hf Hf Hf O O O O O O O Ta Ta O O O Ta Ta O P O O Ta O O O O O O P O O Ta O", "tags": "0001000011000001111000010111010011111001001001101011111011010011100111102112122122111112222121222111112112221121221212221112111222121122212121121111111111111111111111111111", "positions_angstrom": [[8.595, 2.858, 5.263], [7.49, 2.323, 7.573], [4.572, 2.184, 7.857], [4.945, 6.678, 11.441], [8.938, 7.068, 8.514], [7.246, 3.088, 6.164], [4.482, 1.883, 6.268], [7.182, 4.684, 6.446], [7.954, 3.117, 11.788], [5.529, 10.402, 8.696], [0.291, 10.341, 7.927], [3.583, 8.041, 5.811], [9.866, 8.601, 6.221], [5.073, 6.066, 6.375], [10.054, 2.414, 5.865], [10.078, 4.568, 11.555], [1.505, 5.862, 12.652], [5.046, 1.405, 9.186], [3.648, 0.797, 9.861], [5.875, 2.416, 5.584], [7.478, 7.368, 6.412], [3.532, 6.531, 6.415], [8.811, 2.454, 8.495], [5.553, 8.107, 11.094], [6.568, 6.095, 6.949], [8.778, 3.771, 9.38], [9.962, 9.515, 10.336], [0.623, 2.129, 15.128], [2.935, 6.519, 7.935], [3.583, 4.886, 9.884], [10.207, 0.818, 5.527], [3.209, 9.513, 6.398], [5.66, 4.286, 11.68], [10.015, 8.778, 11.79], [0.681, 9.285, 12.799], [2.394, 9.955, 14.855], [8.974, 1.149, 9.401], [2.65, 5.409, 5.601], [6.499, 6.269, 8.57], [6.032, 2.089, 10.248], [4.184, 0.282, 6.023], [2.167, 3.931, 6.142], [1.169, 5.737, 9.86], [8.343, 9.506, 8.04], [10.048, 2.59, 7.475], [7.674, 6.775, 9.558], [5.781, 2.11, 13.019], [9.527, 10.202, 8.937], [7.927, 5.712, 10.731], [0.786, 3.398, 5.439], [4.395, 5.196, 11.242], [0.862, 9.809, 14.343], [8.619, 8.901, 12.606], [4.277, 8.715, 10.312], [0.539, 5.856, 11.38], [2.064, 4.099, 7.776], [4.062, 9.833, 9.215], [0.189, 8.676, 15.377], [1.741, 9.798, 5.803], [8.646, 4.269, 10.904], [8.673, 8.107, 7.245], [3.147, 9.31, 8.001], [10.214, 7.234, 11.396], [5.921, 8.96, 12.406], [7.273, 9.739, 12.837], [3.262, 2.797, 5.737], [2.335, 5.307, 8.847], [6.964, 8.052, 10.269], [7.434, 0.562, 11.934], [6.774, 2.014, 11.705], [7.105, 10.015, 14.446], [0.245, 10.005, 6.337], [3.896, 2.778, 24.671], [2.363, 2.966, 21.006], [2.733, 3.922, 18.776], [1.454, 2.777, 24.731], [5.866, 9.62, 18.742], [2.604, 4.526, 24.306], [9.104, 8.026, 22.717], [0.893, 10.087, 19.376], [0.015, 6.276, 23.207], [9.145, 9.781, 24.667], [7.859, 5.102, 18.689], [7.8, 6.246, 20.927], [2.4, 9.572, 20.585], [4.962, 9.76, 20.976], [4.309, 4.963, 17.066], [9.144, 2.781, 24.669], [6.703, 2.778, 24.724], [2.603, 1.026, 24.304], [6.384, 1.029, 22.906], [5.053, 6.309, 21.147], [7.85, 4.528, 24.298], [3.727, 4.591, 20.614], [1.454, 9.775, 24.73], [0.017, 2.778, 23.201], [9.106, 1.035, 22.713], [8.835, 1.237, 20.632], [3.718, 0.917, 20.622], [4.911, 0.964, 18.988], [7.319, 0.631, 19.561], [4.995, 0.418, 15.429], [2.603, 8.025, 24.307], [5.379, 4.49, 19.428], [9.042, 4.705, 20.348], [5.265, 6.279, 23.197], [6.379, 4.529, 22.907], [7.85, 8.027, 24.299], [7.794, 2.997, 20.509], [4.244, 7.214, 16.566], [3.856, 1.029, 22.719], [1.981, 4.276, 16.505], [6.703, 6.279, 24.722], [3.896, 9.781, 24.676], [9.088, 7.894, 20.551], [3.855, 8.032, 22.72], [3.605, 7.875, 20.661], [7.853, 1.029, 24.296], [1.132, 1.027, 22.915], [0.019, 9.776, 23.2], [10.268, 6.282, 20.98], [6.203, 2.551, 19.29], [4.837, 7.749, 19.079], [5.266, 2.778, 23.198], [1.478, 9.748, 17.527], [3.692, 3.532, 14.632], [4.95, 2.587, 21.036], [1.13, 4.529, 22.92], [1.456, 6.276, 24.737], [3.899, 6.279, 24.673], [7.381, 8.301, 19.484], [6.704, 9.779, 24.725], [2.597, 6.22, 20.452], [9.929, 9.837, 21.018], [9.101, 4.534, 22.714], [3.852, 4.532, 22.717], [9.145, 6.278, 24.678], [10.288, 2.924, 21.045], [1.132, 8.023, 22.918], [3.175, 0.4, 16.449], [5.265, 9.779, 23.201], [6.392, 6.367, 19.476], [6.233, 4.599, 14.878], [6.381, 8.029, 22.908], [3.604, 4.759, 12.629], [0.093, 0.759, 14.393], [5.386, 8.389, 15.302], [0.005, 4.1, 18.707], [1.628, 1.63, 16.268], [1.14, 2.791, 19.565], [5.146, 3.796, 13.564], [10.159, 6.448, 17.52], [3.344, 6.298, 14.989], [2.245, 1.227, 19.167], [2.206, 4.944, 14.21], [6.825, 4.778, 16.72], [8.521, 5.051, 16.084], [6.006, 9.779, 15.538], [6.163, 6.509, 17.28], [3.859, 2.486, 17.095], [10.352, 4.769, 16.579], [6.686, 3.051, 17.415], [10.266, 1.292, 19.197], [4.17, 9.352, 17.433], [6.746, 9.817, 16.901], [10.308, 8.449, 18.903], [0.564, 5.663, 15.126], [3.267, 3.858, 17.261], [2.331, 7.239, 17.272], [10.003, 2.963, 15.987], [0.675, 7.984, 17.08], [1.217, 3.236, 14.073]]}, "structure_after_r2SCAN": {"cell_angstrom": [10.5, 10.5, 30.0], "elements": "O O O O O Si Si O O O O O O O Si O O Si O O O Si Si Si Si O O Si O O O Si O Si O O O O O O O Si O O O Si O Si O O Si Si O O Si O Si O O Si Si O O O Si O Si O O Si O Si O O O O Hf Hf O Hf Hf O O O O O O O O Hf O O Hf Hf O Hf O Hf Hf O O O Hf O Hf Hf O Hf O Hf O O O O Hf O Hf Hf O Hf O Hf O Hf O O O O O O O O O O O O O O O Hf Hf Hf O O O O O O O Ta Ta O O O Ta Ta O P O O Ta O O O O O O P O O Ta O", "tags": "0001000011000001111000010111010011111001001001101011111011010011100111102112122122111112222121222111112112221121221212221112111222121122212121121111111111111111111111111111", "positions_angstrom": [[8.595, 2.858, 5.263], [7.49, 2.323, 7.573], [4.572, 2.184, 7.857], [4.977, 6.633, 11.485], [8.938, 7.068, 8.514], [7.246, 3.088, 6.164], [4.482, 1.883, 6.268], [7.182, 4.684, 6.446], [7.95, 3.079, 11.781], [5.546, 10.358, 8.637], [0.291, 10.341, 7.927], [3.583, 8.041, 5.811], [9.866, 8.601, 6.221], [5.073, 6.066, 6.375], [10.054, 2.414, 5.865], [10.063, 4.539, 11.543], [1.526, 5.874, 12.525], [5.08, 1.358, 9.144], [3.716, 0.748, 9.874], [5.875, 2.416, 5.584], [7.478, 7.368, 6.412], [3.532, 6.531, 6.415], [8.811, 2.454, 8.495], [5.566, 8.062, 11.084], [6.568, 6.095, 6.949], [8.762, 3.772, 9.372], [9.935, 9.489, 10.315], [0.517, 2.108, 14.961], [2.935, 6.519, 7.935], [3.584, 4.897, 9.851], [10.207, 0.818, 5.527], [3.209, 9.513, 6.398], [5.634, 4.21, 11.598], [9.984, 8.728, 11.739], [0.7, 9.24, 12.675], [2.338, 9.97, 14.722], [8.986, 1.152, 9.404], [2.65, 5.409, 5.601], [6.499, 6.269, 8.57], [6.103, 2.029, 10.178], [4.184, 0.282, 6.023], [2.167, 3.931, 6.142], [1.127, 5.714, 9.807], [8.343, 9.506, 8.04], [10.048, 2.59, 7.475], [7.683, 6.754, 9.555], [5.765, 2.003, 12.92], [9.527, 10.202, 8.937], [7.898, 5.681, 10.731], [0.786, 3.398, 5.439], [4.402, 5.174, 11.198], [0.816, 9.8, 14.198], [8.62, 8.844, 12.615], [4.307, 8.634, 10.259], [0.498, 5.835, 11.314], [2.064, 4.099, 7.776], [4.095, 9.792, 9.2], [0.116, 8.671, 15.206], [1.741, 9.798, 5.803], [8.627, 4.246, 10.901], [8.673, 8.107, 7.245], [3.147, 9.31, 8.001], [10.142, 7.187, 11.335], [5.91, 8.949, 12.379], [7.28, 9.704, 12.788], [3.262, 2.797, 5.737], [2.335, 5.307, 8.847], [6.986, 8.03, 10.28], [7.493, 0.502, 11.864], [6.806, 1.942, 11.646], [7.075, 10.04, 14.382], [0.245, 10.005, 6.337], [3.684, 2.798, 24.455], [2.178, 2.981, 20.799], [2.574, 3.929, 18.573], [1.242, 2.797, 24.516], [5.698, 9.631, 18.587], [2.391, 4.547, 24.09], [8.892, 8.046, 22.501], [0.714, 10.104, 19.167], [-0.197, 6.296, 22.991], [8.932, 9.802, 24.452], [7.711, 5.126, 18.476], [7.634, 6.242, 20.717], [2.223, 9.583, 20.373], [4.776, 9.771, 20.775], [4.183, 4.979, 16.908], [8.932, 2.801, 24.454], [6.49, 2.799, 24.509], [2.39, 1.046, 24.089], [6.171, 1.049, 22.69], [4.863, 6.328, 20.938], [7.637, 4.548, 24.083], [3.546, 4.607, 20.394], [1.242, 9.795, 24.514], [-0.195, 2.798, 22.985], [8.894, 1.055, 22.498], [8.661, 1.256, 20.41], [3.53, 0.936, 20.408], [4.726, 0.979, 18.795], [7.127, 0.645, 19.395], [4.922, 0.441, 15.302], [2.391, 8.045, 24.091], [5.218, 4.503, 19.239], [8.881, 4.718, 20.124], [5.053, 6.299, 22.981], [6.167, 4.549, 22.692], [7.638, 8.048, 24.083], [7.634, 3.018, 20.265], [4.13, 7.212, 16.374], [3.644, 1.049, 22.504], [1.873, 4.269, 16.29], [6.491, 6.299, 24.507], [3.684, 9.801, 24.461], [8.918, 7.908, 20.339], [3.642, 8.053, 22.504], [3.419, 7.88, 20.44], [7.64, 1.049, 24.081], [0.919, 1.048, 22.7], [-0.194, 9.796, 22.985], [10.095, 6.299, 20.773], [6.025, 2.562, 19.076], [4.669, 7.74, 18.874], [5.053, 2.798, 22.982], [1.363, 9.73, 17.362], [3.607, 3.451, 14.505], [4.763, 2.609, 20.831], [0.917, 4.549, 22.704], [1.244, 6.296, 24.522], [3.687, 6.299, 24.458], [7.204, 8.312, 19.32], [6.492, 9.799, 24.509], [2.415, 6.232, 20.223], [9.748, 9.856, 20.809], [8.888, 4.555, 22.499], [3.64, 4.553, 22.501], [8.932, 6.298, 24.463], [10.11, 2.943, 20.834], [0.919, 8.043, 22.702], [3.085, 0.434, 16.303], [5.053, 9.8, 22.986], [6.227, 6.378, 19.276], [6.102, 4.598, 14.725], [6.169, 8.05, 22.692], [3.563, 4.671, 12.528], [0.014, 0.729, 14.228], [5.304, 8.414, 15.162], [-0.159, 4.103, 18.484], [1.491, 1.619, 16.138], [0.963, 2.802, 19.346], [5.084, 3.678, 13.444], [10.032, 6.435, 17.305], [3.261, 6.268, 14.827], [2.069, 1.234, 18.963], [2.151, 4.88, 14.061], [6.718, 4.788, 16.543], [8.392, 5.06, 15.856], [5.928, 9.797, 15.417], [6.044, 6.522, 17.093], [3.75, 2.502, 16.941], [10.214, 4.769, 16.343], [6.565, 3.056, 17.229], [10.087, 1.313, 18.983], [4.043, 9.374, 17.269], [6.637, 9.825, 16.795], [10.157, 8.44, 18.708], [0.456, 5.622, 14.896], [3.145, 3.873, 17.07], [2.222, 7.233, 17.092], [9.876, 2.954, 15.777], [0.562, 7.967, 16.903], [1.143, 3.189, 13.903]]}, "run_times": ["melt and quench of 2 cells with the learned potential PET-MAD, 64 runs (172 atoms): 3,131 to 8,071 s each on 4 vCPUs (AMD EPYC).", "r²SCAN relaxation, 128 runs (172 atoms): 114 to 1,486 s each on 16 vCPUs (AMD EPYC, Intel Xeon).", "HSE06 single point, 4 runs (172 atoms): 612 to 1,026 s each on 16 vCPUs (AMD EPYC, Intel Xeon)."]}